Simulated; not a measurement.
{"formula": "PtSn3S8", "space_group": "R-3m", "property": "lattice thermal conductivity", "of": {"temperature_K": 300}, "method": {"name": "the phonons' Boltzmann equation with three-phonon, four-phonon and isotope scattering, and wave-like tunnelling between branches, on forces from r²SCAN+rVV10", "program": "The DFT code, phono3py 4.13 and FourPhonon 1.3, with our own scripts for the force constants", "known_error": "In our test of r²SCAN+rVV10 near 300 K on 14 crystals of layers or chains, and none of molecules, it was typically a factor of 1.4 from the measured value, and mostly too high."}, "notes": ["The conductivity is a mean over directions, for the perfect lattice as it is at 0 K, whether or not that survives to this temperature.", "The force constants were fitted to the forces in 90 randomly displaced supercells, with Born charges found by perturbation theory with r²SCAN.", "Across weak bonds the value is the least sure: in three layered crystals, other random supercells moved it by 11 to 24%, and the ratio of the best direction to the worst by up to 37%.", "The strongest bonds set the cubic forces' share, which says little of a loosely held atom.", "The carriers' medians are weighted by the heat that each mode carries, and that of the free path needn't be the product of the other two. These medians follow whichever modes still carry the heat, so more scattering can raise them.", "The carriers' speed along a direction is only its part that way, and the figures that name no direction are of the mean.", "Branches are counted from the lowest at each wavevector.", "The phonons' mesh has 729 wavevectors, and a listed mode's share of the heat is that of all its equivalent wavevectors together. The modes nearest Γ also stand for the longer waves that the mesh misses, so their shares, and those of the lowest frequencies, depend on the mesh.", "Tunnelling between branches is in the conductivity, and is left out of the shares of the heat and of the medians.", "The grains' walls are taken to scatter every phonon. The values by axis within one grain include tunnelling.", "The crystal is taken as perfectly ordered, and any mixing of its elements on one kind of site, as in a solid solution, would usually lower the conductivity, and greatly if their masses differ widely.", "An element's sites are numbered in the order in which the structure lists them.", "Wavevectors q are in the reciprocal axes of the conventional cell.", "The values leave out spin–orbit coupling.", "The remaining notes are on the crystal's structure and ground state.", "The gap in r²SCAN+rVV10 is typically 20 to 30% too narrow, by our tests."], "structure": {"cell": {"a": 7.252, "c": 17.768}, "sites": [["Pt", "3a", 0, 0, 0], ["Sn", "9e", 0.5, 0, 0], ["S", "6c", 0, 0, 0.2502], ["S", "18h", 0.1565, 0.8435, 0.0778]], "relaxed_in": "r²SCAN+rVV10", "starting_structure": "a calculated one from the Alexandria database"}, "values": {"conductivity_W_per_m_K": 14, "conductivity_by_axis_W_per_m_K": {"a": 20, "b": 20, "c": 2.2}, "isotopically_pure_conductivity_W_per_m_K": 14, "conductivity_in_100_nm_grains_W_per_m_K": 7.0, "conductivity_by_axis_within_one_100_nm_grain_W_per_m_K": {"a": 10, "b": 10, "c": 0.9}, "frequency_below_which_heat_is_carried_in_100_nm_grains_cm-1": {"50%": 68, "90%": 133}, "percent_of_heat_by_the_lowest_three_branches_in_100_nm_grains": 51, "lattice_thermal_diffusivity_mm2_per_s": 8.5, "isochoric_heat_capacity_MJ_per_m3_K": 1.65, "heat_carriers": {"median_free_path_nm": 100, "median_speed_km_per_s": 3.1, "median_lifetime_ps": 27, "percent_of_heat_capacity_that_carries_half_the_heat": 1.7}, "heat_carriers_along_the_best_direction": {"median_speed_km_per_s": 2.7, "median_lifetime_ps": 25, "percent_of_heat_capacity_that_carries_half_the_heat": 1.0}, "heat_carriers_along_the_worst_direction": {"median_speed_km_per_s": 1.4, "median_lifetime_ps": 80, "percent_of_heat_capacity_that_carries_half_the_heat": 0.14}, "frequency_below_which_heat_is_carried_cm-1": {"50%": 54, "90%": 116}, "percent_of_heat_by_frequency_cm-1": {"0 to 20": 7, "20 to 40": 33, "40 to 60": 20, "60 to 80": 9, "80 to 100": 12, "100 to 120": 11, "120 to 140": 3, "over 140": 5}, "percent_of_heat_by_branch": {"1": 16, "2": 22, "3": 30, "4": 3, "5": 9, "6": 3, "7 to 36": 18}, "modes_that_carry_the_most_heat": [{"branch": 3, "at": "q = (1/9, 0, 0)", "equivalent_wavevectors": 6, "frequency_cm-1": 32, "speed_km_per_s": 5.3, "lifetime_ps": 100, "percent_of_heat": 4.5}, {"branch": 3, "at": "q = (1/9, 0, 1/3)", "equivalent_wavevectors": 6, "frequency_cm-1": 34, "speed_km_per_s": 5.1, "lifetime_ps": 84, "percent_of_heat": 3.3}, {"branch": 2, "at": "q = (1/9, 0, 0)", "equivalent_wavevectors": 6, "frequency_cm-1": 20, "speed_km_per_s": 3.3, "lifetime_ps": 190, "percent_of_heat": 3.2}, {"branch": 3, "at": "q = (0, 1/9, 1/3)", "equivalent_wavevectors": 6, "frequency_cm-1": 33, "speed_km_per_s": 5.1, "lifetime_ps": 80, "percent_of_heat": 3.1}, {"branch": 3, "at": "q = (1/9, 1/9, 1/3)", "equivalent_wavevectors": 12, "frequency_cm-1": 55, "speed_km_per_s": 4.9, "lifetime_ps": 43, "percent_of_heat": 2.5}, {"branch": 2, "at": "q = (1/9, 0, 1/3)", "equivalent_wavevectors": 6, "frequency_cm-1": 20, "speed_km_per_s": 3.0, "lifetime_ps": 140, "percent_of_heat": 1.9}, {"branch": 2, "at": "q = (0, 1/9, 1/3)", "equivalent_wavevectors": 6, "frequency_cm-1": 22, "speed_km_per_s": 3.1, "lifetime_ps": 120, "percent_of_heat": 1.8}, {"branch": 3, "at": "q = (1/9, 1/9, 2/3)", "equivalent_wavevectors": 12, "frequency_cm-1": 56, "speed_km_per_s": 4.7, "lifetime_ps": 33, "percent_of_heat": 1.7}], "heat_capacity_weighted_anharmonic_linewidth_percent_of_frequency": 1.2, "cubic_forces_at_classical_thermal_displacements_percent_of_harmonic": 15, "four_phonon_percent_of_heat_carrying_phonons_scattering": 4, "tunnelling_percent_of_conductivity": 1}, "ground_state": {"method": "r²SCAN+rVV10", "program": "dft", "energy_above_hull_meV_per_atom": 15, "magnetic_order": "none"}, "notes_on_the_results": {"notes": ["The conductivity would be 5% higher without four-phonon scattering, and 8% lower in the relaxation-time approximation.", "Our own correction for the longest sound waves, which phono3py's mesh samples poorly, gives 9% of the conductivity.", "By the fitted force constants, the lowest optical mode at Γ is 75 cm⁻¹, moving the atoms mostly along c, with 85% of its kinetic energy on Sn and 14% on S; and the lowest mode of the waves that double the cell, at q = (0, 0, 3/2), is 23 cm⁻¹, moving the atoms mostly perpendicular to c, with 46% of its kinetic energy on Sn, 30% on S (23% on S2) and 24% on Pt. Under 40 cm⁻¹ the fit can be off by tens of cm⁻¹, and can hide a weak instability. A mode can be low because its atoms are heavy, so these shares needn't show which atom is held most loosely.", "A separate calculation of its harmonic spectrum, by frozen waves, found no imaginary mode at its own wavevectors."]}, "run_times": {"this_property": ["Drawing of randomly displaced supercells: 2 s on 4 vCPUs (AMD EPYC).", "r²SCAN+rVV10 single point, 94 runs: from 8 s (36 atoms, 9 k-points) to 24 s (60 atoms, 12 k-points) on 16 vCPUs (AMD EPYC), summing to 23 min.", "r²SCAN DFPT permittivity and Born charges with their ground state (12 atoms, 108 k-points, further k-points of its own for the field's response): 37 s on 16 vCPUs (AMD EPYC).", "phono3py and FourPhonon, phonon Boltzmann transport with three-phonon scattering and randomly sampled four-phonon processes, after a fit of force constants to given forces (12 atoms, 729 three-phonon q-points): 3.5 min on 16 vCPUs (AMD EPYC).", "Together these used 7.2 vCPU-hours."]}}